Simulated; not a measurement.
{"formula": "Na3Np3ZrS8", "space_group": "R-3m", "property": "band gap", "method": {"name": "HSE06, without phonons or spin–orbit coupling", "program": "dft", "known_error": "We have no test on such magnets, and in our tests on four magnetic dioxides of actinides HSE06 missed the measured gap by 0.3 eV on average."}, "notes": ["HSE06 with spin–orbit coupling isn't set up here for magnets.", "Spin–orbit coupling, which is left out, splits a partly filled f shell, and may change this gap markedly.", "The remaining notes are on the crystal's structure and ground state.", "A partly filled 5f shell has several states in r²SCAN, and a calculation can end in one that is up to 0.1 eV per atom above the lowest, with another gap and another ranking of the magnetic orders.", "The ground state's moments on neptunium are the spins alone, without the orbital moments that spin–orbit coupling brings. The real moments on neptunium, and their order, may be quite different, or they may vanish.", "r²SCAN puts the filled 5f levels of neptunium too high and the empty ones too low, so the real gap may be much wider than r²SCAN's.", "The ground state's two gaps alone don't show whether spin–orbit coupling has inverted the bands.", "r²SCAN can choose the wrong magnetic order, or give one to a crystal that really has none."], "caution": "The crystal's structure or ground state is in some doubt; see the notes after the results.", "structure": {"cell": {"a": 8.058, "c": 19.859}, "sites": [["Na", "9d", 0.5, 0, 0.5], ["Np", "9e", 0.5, 0, 0], ["Zr", "3a", 0, 0, 0], ["S", "6c", 0, 0, 0.2556], ["S", "18h", 0.155, 0.845, 0.0731]], "relaxed_in": "r²SCAN", "starting_structure": "a calculated one from the Alexandria database"}, "values": {"band_gap_eV": 1.02, "gap_type": "direct", "valence_top_at": "Γ", "conduction_bottom_at": "Γ", "least_direct_gap_eV": 1.02, "band_gap_with_spin_orbit_eV": null}, "ground_state": {"method": "r²SCAN", "program": "dft", "energy_above_hull_meV_per_atom": 13, "band_gap_eV": 0.3, "band_gap_with_spin_orbit_eV": 0.09, "magnetic_order": "ferromagnetic", "kind_of_order_is_decided_in_this_method": false}, "notes_on_the_results": {"notes": ["Both edges belong to the majority spin.", "The remaining notes are on the crystal's structure and ground state.", "The magnetic order is undecided, since the lowest states are too close to rank with confidence.", "The gap depends on the order: in r²SCAN and on the same k-points, another state, with opposed spins and no net moment, has a gap that is 0.09 eV wider.", "A run with spin–orbit coupling can settle in several states, so it was started both afresh and from the saved density of a run without the coupling. The start from the density gives the values with the coupling, since it ended 148 meV per Np atom below the fresh start, which had no gap, or one under 0.05 eV. These starts can't rule out a still lower state. Each run that read the density was on the DFT code, and its time includes a repeat of the run that saved it."]}, "run_times": {"this_property": ["HSE06 single point with band energies, 2 runs (15 atoms, 3×3×3 k-mesh, bands at 3 k-points, spin-polarised): 4.3 to 7.3 min each on 16 vCPUs.", "PBEsol+U single point, 2 runs (15 atoms, 2×2×2 k-mesh, spin-polarised): 20 to 90 s each on 4 vCPUs.", "PBEsol+U search for the lowest filling of the orbitals (15 atoms, 2×2×2 k-mesh, spin-polarised, light settings): 24 s on 4 vCPUs (AMD EPYC).", "Together these used 3.3 vCPU-hours."]}}